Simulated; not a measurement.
{"property": "hyperfine couplings of a paramagnetic defect, as ESR and ENDOR would see them", "host": "anatase TiO₂", "formula": "TiO2", "defect": "F on a site of O next to N on a site of O", "symbol": "F_O–N_O", "charge": 1, "spin_S": "1/2", "method": "Every coupling is calculated by DFT, and not measured, in the plane-wave PAW program VASP 6.6.1 (a patched build), with the tensors as in Szász, Hornos, Marsman and Gali (Phys. Rev. B 88, 075202). Each is under its method's name: the screened hybrid HSE06; DD-PBE0, an unscreened hybrid with a share of 1/ε∞ = 0.166 of exact exchange (with ε∞ from r²SCAN in our DFT code); the meta-GGA r²SCAN; or the GGA PBEsol. With less exact exchange a trapped carrier tends to spread further. The cell has 162 sites, on r²SCAN's lattice from our DFT code, with the Γ point alone, a cutoff of 400 eV and the PAW files F, N, O and Ti_sv. The starting structure and the spin came from an earlier search over sites, shapes and spins, in r²SCAN and HSE06 in our DFT code. HSE06 relaxed it at that spin, aiming at forces under 0.05 eV/Å. Each method was then made self-consistent at that one structure and spin, from HSE06's orbitals. The contact term includes VASP's perturbative term for the core's polarisation at F, N, O and Ti, which VASP finds with a GGA's potential in every method. The calculation is scalar-relativistic, with no spin–orbit coupling, and so has no g shift and no orbital term. It has no vibrations either. Nuclear spins, moments and abundances are from EasySpin's table, after Stone (IAEA INDC(NDS)-0658 and 0650).", "lab_check": "For nuclei other than transition-metal guests' own, the method passed its check against 73 measured couplings of 45 centres: HSE06's median error in a coupling's size was 7%, with 65 within 30%. DD-PBE0's was 7%, r²SCAN's 10% and PBEsol's 19%. HSE06's median error in 16 measured quadrupole couplings' sizes was 8%, and 58 of 71 centres had the point group of their source's model. Signs weren't checked, and many of the measured values were read from abstracts or from others' tables. Another 8 measured centres have no finished calculation.", "known_error": "In tests in HSE06 on a few centres, the largest coupling of the atom with the most spin changed by up to 7% in a cell twice as large (5 centres, in SiC, AlN, Si₃N₄ and HfO₂), by up to 3% with a higher cutoff and finer grids (9 centres), and by under 1% when relaxed further (10). In the first two of those tests, weaker couplings changed by up to 11% and 6%. All of those were at the Γ point. For five more centres in smaller cells of InGaZnO₄, In₂O₃ and ZnO, three of them at a mean-value point, the higher cutoff and finer grids changed none by over 4%. In narrower gaps the spin reaches further, and the errors are larger: for Se⁺ in Si, in PBEsol, 512 sites on a mesh changed the nearest Si's coupling by about 20%, and a weaker one by over a factor of two. Each PAW file was tested on a few small radicals or free ions, against all-electron X2C in PySCF in the same functional, with the coupling's operator by our own code. Each isotope below has VASP's error in a for the worst test with s-like spin, and for the worst with pure p or d spin, whose a comes from polarisation alone, where there was such a test. Those errors are percentages of the all-electron HSE06 value, and a positive one lies on the side away from zero. With p or d spin, much of r²SCAN's and PBEsol's difference from HSE06 in a is this error in the core's treatment, so b and the atoms' spins compare the functionals more fairly. The field gradients weren't tested in that way. Quadrupole couplings of B, Zn, Ga, Ge and In may be somewhat off. Searching 61 defects again, with three times the random moves, found a lower state at 7 of their 183 stable charges (4%).", "definitions": "Couplings are for H = S·A·I, with the state's whole spin S, and include the sign of the isotope's magnetic moment. The isotropic part a is the contact term. The axial part b is half of the dipolar principal value of largest size, so an axial tensor has a + 2b along its axis and a − b across it. At g = 2, 28.0 MHz splits a line by 1 mT. Vzz is the electric field gradient's principal value of largest size, and η is |Vxx − Vyy|/|Vzz|. In the methods other than HSE06, b and Vzz are from the principal values whose axes lie nearest to HSE06's. An atom's spin is the net spin, in electrons, of all the space that is nearer to it than to any other atom, so a vacancy's is shared among its neighbours. The parts by angular momentum are those within its PAW sphere, which misses much of a diffuse orbital and can take in some of a neighbour's. Places are in Å from the defect's middle. They and the axes are in the Cartesian frame of the primitive cell below. A small v is a vacancy.", "notes": ["In the search this charge was never the lowest, at any Fermi level in the gap, so it would be seen only out of equilibrium, as after light or irradiation."], "structure_in_HSE06": {"in_words": "One N lies on a 3-fold site of O, with 3 Ti at 2.00 to 2.05 Å, 1 F at 2.54 Å and 1 O at 2.55 Å. One F lies on a 3-fold site of O, with 3 Ti at 2.05 to 2.26 Å, 1 O at 2.47 Å and 1 N at 2.54 Å. Those two atoms are 2.54 Å apart.", "atoms_as_element_x_y_z_spin": ["N -0.94 0.00 0.86 0.86", "F 0.94 0.00 -0.86 0.00", "Ti 0.98 0.00 1.41 -0.02", "Ti -2.92 0.00 1.31 -0.02", "Ti 2.96 -0.01 -1.18 0.00", "Ti -1.16 0.00 -1.18 0.01", "O 2.80 0.00 0.77 0.00", "O -2.91 0.00 -0.75 0.01"]}, "spin_on_all_atoms_by_element": {"HSE06": {"F": 0.0, "N": 0.86, "O": 0.18, "Ti": -0.04}, "DD-PBE0": {"F": 0.0, "N": 0.83, "O": 0.2, "Ti": -0.03}, "r²SCAN": {"F": 0.0, "N": 0.83, "O": 0.21, "Ti": -0.04}, "PBEsol": {"F": 0.0, "N": 0.74, "O": 0.27, "Ti": -0.02}}, "isotopes": {"¹⁴N": {"I": "1", "γ/2π_MHz/T": 3.078, "Q_barn": 0.02044, "natural_abundance_percent": 99.632, "tests_on_radicals": {"with s-like spin": {"all_electron_a_in_HSE06_MHz": 127, "VASP's_error_percent": {"HSE06": 2, "r²SCAN": 13, "PBEsol": 5}}, "with pure p spin": {"all_electron_a_in_HSE06_MHz": 26.2, "VASP's_error_percent": {"HSE06": 6, "r²SCAN": 67, "PBEsol": 22}}, "VASP's_error_in_b_in_HSE06_percent": 3}}, "¹⁹F": {"I": "1/2", "γ/2π_MHz/T": 40.078, "natural_abundance_percent": 100.0, "tests_on_radicals": {"with s-like spin": {"all_electron_a_in_HSE06_MHz": 999, "VASP's_error_percent": {"HSE06": -1, "r²SCAN": 7, "PBEsol": 0}}, "with pure p spin": {"all_electron_a_in_HSE06_MHz": 153, "VASP's_error_percent": {"HSE06": 32, "r²SCAN": 205, "PBEsol": 59}}, "VASP's_error_in_b_in_HSE06_percent": 1}}, "¹⁷O": {"I": "5/2", "γ/2π_MHz/T": -5.774, "Q_barn": -0.0256, "natural_abundance_percent": 0.038, "tests_on_radicals": {"with s-like spin": {"all_electron_a_in_HSE06_MHz": -275, "VASP's_error_percent": {"HSE06": 3, "r²SCAN": 15, "PBEsol": 6}}, "with pure p spin": {"all_electron_a_in_HSE06_MHz": -58.8, "VASP's_error_percent": {"HSE06": 5, "r²SCAN": 69, "PBEsol": 19}}, "VASP's_error_in_b_in_HSE06_percent": 2}}, "⁴⁷Ti": {"I": "5/2", "γ/2π_MHz/T": -2.404, "Q_barn": 0.302, "natural_abundance_percent": 7.44, "tests_on_radicals": {"with pure d spin": {"all_electron_a_in_HSE06_MHz": 54.8, "VASP's_error_percent": {"HSE06": 21, "r²SCAN": -7}}, "with s-like spin": {"all_electron_a_in_HSE06_MHz": -40.1, "VASP's_error_percent": {"HSE06": -18, "r²SCAN": 28, "PBEsol": -20}}, "VASP's_error_in_b_in_HSE06_percent": 6}}}, "about_the_shells": "No symmetry was imposed on the runs. The approximate point group has those of the crystal's operations that keep the nearby atoms within 0.07 Å (0.2 Å in a flexible network, if its bonds match), and the main spins and their couplings within 15%, in HSE06 or on a mesh if one was run. Spins and tensors are averaged over it, since the supercell and its k-point often have less symmetry than the defect. Where they split like nuclei by more than that, the group found is too low. A shell is the nuclei of one element that lie about as far from the defect's middle and whose principal values match within about 5% of the largest, by symmetry or by chance. Its values are their mean, and its place, neighbours and axis are those of one of them. Only the defect's own atoms, those with the most spin and the most strongly coupled are given, and none that lies nearly as close to the defect's image in the next cell. The values are for one frozen structure, whose spin can be gathered on fewer atoms than ESR finds. A real centre that hops or tunnels between like distortions shows their average, and one on another of the host's sites may differ.", "approximate_point_group": "Cs", "shells": [{"nucleus": "¹⁴N", "count": 1, "role": "the defect's own and the one with the most spin in HSE06", "place_Å": "-0.94 0.00 0.86", "neighbours": "3 Ti at 2.00 to 2.05 Å", "spin_on_each_atom": {"HSE06": 0.857, "DD-PBE0": 0.832, "r²SCAN": 0.831, "PBEsol": 0.745}, "spin_in_its_sphere_in_HSE06": {"s": 0.018, "p": 0.535}, "isotropic_a_MHz": {"HSE06": 21.1, "DD-PBE0": 18.2, "r²SCAN": 44.1, "PBEsol": 14.5}, "core's_part_of_a_in_HSE06_MHz": -38.8, "axial_b_MHz": {"HSE06": 36.6, "DD-PBE0": 35.9, "r²SCAN": 36.3, "PBEsol": 31.8}, "principal_values_in_HSE06_MHz": [94.4, -15.6, -15.4], "axis_of_b_in_HSE06": "0.00 1.00 0.00", "quadrupole_coupling_eQVzz/h_MHz": {"HSE06": 5.66, "DD-PBE0": 5.64, "r²SCAN": 5.56, "PBEsol": 5.38}, "η_in_HSE06": 0.17}, {"nucleus": "¹⁹F", "count": 1, "role": "the defect's own", "place_Å": "0.94 0.00 -0.86", "from_the_nearest_atom_with_the_most_spin_Å": 2.54, "neighbours": "3 Ti at 2.05 to 2.26 Å", "spin_on_each_atom": {"HSE06": 0.002, "DD-PBE0": 0.002, "r²SCAN": 0.002, "PBEsol": 0.003}, "spin_in_its_sphere_in_HSE06": {"p": 0.002}, "isotropic_a_MHz": {"HSE06": -9.21, "DD-PBE0": -8.93, "r²SCAN": -10.1, "PBEsol": -10.2}, "core's_part_of_a_in_HSE06_MHz": -2.87, "axial_b_MHz": {"HSE06": -4.37, "DD-PBE0": -4.51, "r²SCAN": -4.55, "PBEsol": -4.62}, "principal_values_in_HSE06_MHz": [-18.0, -8.59, -1.07]}, {"nucleus": "¹⁷O", "count": 2, "place_Å": "0.88 1.89 1.67", "from_the_nearest_atom_with_the_most_spin_Å": 2.75, "neighbours": "3 Ti at 1.91 to 2.00 Å", "spin_on_each_atom": {"HSE06": 0.035, "DD-PBE0": 0.038, "r²SCAN": 0.04, "PBEsol": 0.049}, "spin_in_its_sphere_in_HSE06": {"s": 0.002, "p": 0.029}, "isotropic_a_MHz": {"HSE06": -11.2, "DD-PBE0": -10.6, "r²SCAN": -13.4, "PBEsol": -9.47}, "core's_part_of_a_in_HSE06_MHz": 4.86, "axial_b_MHz": {"HSE06": -5.87, "DD-PBE0": -6.28, "r²SCAN": -6.6, "PBEsol": -7.57}, "principal_values_in_HSE06_MHz": [-22.9, -5.38, -5.3], "axis_of_b_in_HSE06": "0.88 0.32 0.35", "quadrupole_coupling_eQVzz/h_MHz": {"HSE06": 0.98, "DD-PBE0": 0.89, "r²SCAN": 0.79, "PBEsol": 0.78}, "η_in_HSE06": 0.64}, {"nucleus": "¹⁷O", "count": 2, "place_Å": "-2.83 1.88 1.66", "from_the_nearest_atom_with_the_most_spin_Å": 2.79, "neighbours": "3 Ti at 1.91 to 2.00 Å", "spin_on_each_atom": {"HSE06": 0.031, "DD-PBE0": 0.033, "r²SCAN": 0.035, "PBEsol": 0.043}, "spin_in_its_sphere_in_HSE06": {"s": 0.001, "p": 0.026}, "isotropic_a_MHz": {"HSE06": -9.31, "DD-PBE0": -8.79, "r²SCAN": -11.3, "PBEsol": -7.78}, "core's_part_of_a_in_HSE06_MHz": 4.25, "axial_b_MHz": {"HSE06": -5.15, "DD-PBE0": -5.51, "r²SCAN": -5.79, "PBEsol": -6.59}, "principal_values_in_HSE06_MHz": [-19.6, -4.23, -4.08], "axis_of_b_in_HSE06": "0.91 -0.30 -0.30", "quadrupole_coupling_eQVzz/h_MHz": {"HSE06": -0.97, "DD-PBE0": -0.87, "r²SCAN": -0.74, "PBEsol": -0.69}, "η_in_HSE06": 0.87}, {"nucleus": "¹⁷O", "count": 2, "place_Å": "-0.98 -1.88 -1.55", "from_the_nearest_atom_with_the_most_spin_Å": 3.05, "neighbours": "3 Ti at 1.92 to 2.00 Å", "spin_on_each_atom": {"HSE06": 0.013, "DD-PBE0": 0.014, "r²SCAN": 0.015, "PBEsol": 0.019}, "spin_in_its_sphere_in_HSE06": {"p": 0.01}, "isotropic_a_MHz": {"HSE06": -2.41, "DD-PBE0": -2.2, "r²SCAN": -3.57, "PBEsol": -1.78}, "core's_part_of_a_in_HSE06_MHz": 1.68, "axial_b_MHz": {"HSE06": -2.13, "DD-PBE0": -2.33, "r²SCAN": -2.53, "PBEsol": -2.95}, "principal_values_in_HSE06_MHz": [-6.67, -0.43, -0.12], "axis_of_b_in_HSE06": "0.25 0.01 0.97", "quadrupole_coupling_eQVzz/h_MHz": {"HSE06": 1.28, "DD-PBE0": 1.16, "r²SCAN": 1.03, "PBEsol": 0.88}, "η_in_HSE06": 0.66}, {"nucleus": "⁴⁷Ti", "count": 1, "place_Å": "-1.16 0.00 -1.18", "from_the_nearest_atom_with_the_most_spin_Å": 2.05, "neighbours": "4 O at 1.81 to 1.98 Å, 1 N at 2.05 Å and 1 F at 2.12 Å", "spin_on_each_atom": {"HSE06": 0.007, "DD-PBE0": 0.009, "r²SCAN": 0.006, "PBEsol": 0.015}, "spin_in_its_sphere_in_HSE06": {"s": -0.001, "p": -0.001, "d": 0.002}, "isotropic_a_MHz": {"HSE06": 4.99, "DD-PBE0": 4.74, "r²SCAN": 6.59, "PBEsol": 4.08}, "core's_part_of_a_in_HSE06_MHz": -0.17, "axial_b_MHz": {"HSE06": 0.46, "DD-PBE0": 0.48, "r²SCAN": 0.42, "PBEsol": 0.56}, "principal_values_in_HSE06_MHz": [5.9, 4.99, 4.08], "quadrupole_coupling_eQVzz/h_MHz": {"HSE06": 30.4, "DD-PBE0": 30.0, "r²SCAN": 30.2, "PBEsol": 28.7}, "η_in_HSE06": 0.04}, {"nucleus": "⁴⁷Ti", "count": 1, "place_Å": "0.98 0.00 1.41", "from_the_nearest_atom_with_the_most_spin_Å": 2.0, "neighbours": "4 O at 1.85 to 1.93 Å, 1 N at 2.00 Å and 1 F at 2.26 Å", "spin_on_each_atom": {"HSE06": -0.021, "DD-PBE0": -0.02, "r²SCAN": -0.024, "PBEsol": -0.018}, "spin_in_its_sphere_in_HSE06": {"s": -0.002, "p": -0.002, "d": -0.023}, "isotropic_a_MHz": {"HSE06": 4.91, "DD-PBE0": 4.48, "r²SCAN": 7.49, "PBEsol": 3.76}, "core's_part_of_a_in_HSE06_MHz": -1.48, "axial_b_MHz": {"HSE06": 0.26, "DD-PBE0": 0.24, "r²SCAN": 0.25, "PBEsol": 0.24}, "principal_values_in_HSE06_MHz": [5.42, 4.72, 4.6], "axis_of_b_in_HSE06": "0.82 0.00 -0.57", "quadrupole_coupling_eQVzz/h_MHz": {"HSE06": 37.9, "DD-PBE0": 37.1, "r²SCAN": 37.7, "PBEsol": 34.9}, "η_in_HSE06": 0.15}, {"nucleus": "¹⁷O", "count": 1, "place_Å": "-2.91 0.00 -0.75", "from_the_nearest_atom_with_the_most_spin_Å": 2.55, "neighbours": "3 Ti at 1.81 to 2.06 Å", "spin_on_each_atom": {"HSE06": 0.011, "DD-PBE0": 0.012, "r²SCAN": 0.012, "PBEsol": 0.014}, "spin_in_its_sphere_in_HSE06": {"p": 0.01}, "isotropic_a_MHz": {"HSE06": -1.48, "DD-PBE0": -1.2, "r²SCAN": -1.8, "PBEsol": -0.71}, "core's_part_of_a_in_HSE06_MHz": 1.69, "axial_b_MHz": {"HSE06": -1.56, "DD-PBE0": -1.7, "r²SCAN": -1.7, "PBEsol": -2.07}, "principal_values_in_HSE06_MHz": [-4.6, 0.99, -0.82], "axis_of_b_in_HSE06": "0.00 1.00 0.00", "quadrupole_coupling_eQVzz/h_MHz": {"HSE06": 1.09, "DD-PBE0": 0.93, "r²SCAN": 0.77, "PBEsol": 0.51}, "η_in_HSE06": 0.67}], "agreement_between_methods": {"about": "Each is against HSE06. The overlap is 1 − Σ|s − s′|/Σ(|s| + |s′|) over all atoms, and is 1 where their spins are the same. The counts and the mean are over the shells above that have a principal value of 5 MHz or more in HSE06, and the mean is of the changes' sizes, in the principal value whose axis lies nearest to that of HSE06's largest.", "DD-PBE0": {"overlap_of_the_atoms'_spins": 0.98, "shells_with_the_same_sign_of_a": "7 of 7", "same_strongest_shell": true, "mean_change_in_the_largest_principal_value_percent": 3}, "r²SCAN": {"overlap_of_the_atoms'_spins": 0.97, "shells_with_the_same_sign_of_a": "7 of 7", "same_strongest_shell": true, "mean_change_in_the_largest_principal_value_percent": 24}, "PBEsol": {"overlap_of_the_atoms'_spins": 0.9, "shells_with_the_same_sign_of_a": "7 of 7", "same_strongest_shell": true, "mean_change_in_the_largest_principal_value_percent": 13}}, "host_crystal": {"space_group": "I4_1/amd", "primitive_cell_Å": ["-3.7775 0.0000 0.0000", "0.0000 -3.7775 0.0000", "1.8888 1.8888 4.7904"], "supercell_matrix": [[2, -1, 2], [1, -2, -2], [4, 1, 1]], "nearest_image_Å": 12.8}, "run_times": ["a rough start in PBEsol or PBEsol+U, an HSE06 relaxation, and the couplings in HSE06 and then in the three other methods, in VASP (162 atoms): 8,556 s on 16 vCPUs (AMD EPYC)."]}